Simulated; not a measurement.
{"property": "binding energies and charge levels of a defect pair", "host": "zinc-blende GaAs", "formula": "GaAs", "space_group": "F-43m", "defect": "In on a site of Ga next to Zn on a site of Ga", "symbol": "In_Ga–Zn_Ga", "method": "The defects' values and the gaps are calculated by DFT, and not measured. The main ones are the hybrid HSE06's, with r²SCAN's beside them where those were obtained. The program is the DFT code, a plane-wave PAW code, at 420 eV, with one mean-value k-point in each supercell. In every functional the cell is held at r²SCAN's lattice, and the host's sites and the distances between them are r²SCAN's. At each charge r²SCAN relaxed many starts in the small cell (sites, bonds made or broken, spins and random moves), and the best of those in the main cell. HSE06 then relaxed the best few at the charges that might be stable, with further starts where a carrier might settle on one atom. In the main cell the lowest states' energies add r²SCAN's change from that k-point to a 2×2×2 mesh. Charged cells have Kumagai and Oba's correction (Phys. Rev. B 89, 195205), by our own code, with the static permittivity. Band edges are the perfect crystal's in the same functional, a hybrid's from a coarse mesh plus r²SCAN's change to a fine one, and they aren't shifted to the measured gap. As a check of the size, r²SCAN's lowest structures were relaxed again in the large cell. There is no spin–orbit coupling, dispersion term or vibrational energy. Each run's spin is collinear and fixed. Open shells with no net spin were tried only on dangling bonds in a covalent crystal, or where some moments had turned over by themselves. Holes on separate anions were mostly tried only with parallel spins, so their net spin is undecided.", "known_error": "Against 60 measured levels of pairs, most of them in Si and none a deep one in an oxide, this method's HSE06 missed by 0.09 eV on average and by at most 0.42, so close levels or spins may be in the wrong order, and 14 of the 60 came out metastable or at or beyond a band's edge. Against 18 measured binding energies HSE06 missed by 0.21 eV on average and by at most 0.74, nearly always binding too strongly. Other functionals' values weren't checked against measurements. Levels in wide-gap oxides and nitrides are probably less sure, since they move with the share of exact exchange. The large cell moved about 95% of r²SCAN's levels and bindings by 0.09 eV or less, though it tends to move a layered host's further. Searching 61 defects again, with three times the random moves, found a lower state in HSE06 for 5 of them, by 0.2 to 0.5 eV, and at 7 of 183 stable charges.", "definitions": "The two parts are nearest neighbours of their kinds of site, and an interstitial lies beside its partner or on an atom beside it. A binding energy is the separate parts' energy less the pair's, so it's positive where they attract. At a fixed charge the parts share it in the cheapest way that their counted states allow, which may leave a hole (h⁺) or an electron (e⁻) to the crystal. At a given Fermi level each has its own stable charge, and electrons come and go at that level. A neutral defect is the lowest of its neutral state and its charged ones with their carriers given to the crystal, at the band's edge or self-trapped. Each charge has the lowest sites, shape and spin that were found for it, so a level may join states on unlike sites. Levels are thermodynamic. Stable charges, structures and unlabelled values are HSE06's. A level at or just beyond an edge is of a localised state, and may lie inside the real gap, above all where HSE06's is too narrow. Another functional's values are for the same charges, from its own valence band, and may lie outside its own gap. They're left out where no such state was obtained in it, or its lowest isn't counted. A state isn't counted if a carrier has over 30% of its weight spread on the far half of the atoms, so shallow, hydrogen-like levels are missing, and such a donor or acceptor shows as charged across the gap. Nor is one in which the host breaks down at an extreme charge, by joining its anions with more holes than the parts bring or by further atoms leaving their sites, though most that have a milder charge's shape do count, as do most pairs with v_O at +2. Such states weren't searched in full. A state's energy is its cell's less the perfect cell's, with its electrons exchanged at the valence band's top and no reservoir for its atoms. Its nearest atoms are in Å from its middle. An atom's moment is the spin in its share of the cell, which can be a neighbour's dangling bond's. A small v is a vacancy.", "notes_with_values_in_HSE06_unless_they_name_another_method": [], "band_gap_eV": {"HSE06": 1.35, "r2SCAN": 0.96}, "binding_energies": {"at_fixed_charge": [{"reaction": "In_Ga(0) + Zn_Ga(-1) → In_Ga–Zn_Ga(-1)", "binding_eV": {"HSE06": 0.0, "r2SCAN": 0.0, "r2SCAN_in_the_large_cell": 0.0}}], "by_fermi_level_in_HSE06": [{"fermi_level": "the valence band's top", "reaction": "In_Ga(0) + Zn_Ga(-1) → In_Ga–Zn_Ga(-1)", "binding_eV": {"HSE06": 0.0}}, {"fermi_level": "mid-gap", "reaction": "In_Ga(0) + Zn_Ga(-1) → In_Ga–Zn_Ga(-1)", "binding_eV": {"HSE06": 0.0}}, {"fermi_level": "the conduction band's bottom", "reaction": "In_Ga(0) + Zn_Ga(-1) → In_Ga–Zn_Ga(-1)", "binding_eV": {"HSE06": 0.0}}], "between_neutral_defects_in_HSE06": {"binding_eV": {"HSE06": 0.0}, "with_their_carriers_in_the_crystal": ["In_Ga–Zn_Ga(-1)", "Zn_Ga(-1)"]}, "further_apart_in_r2SCAN": {"charge": -1, "about": "Some pairings beyond nearest neighbours, on the nearest pair's kinds of site, each relaxed once at its spin, with no search. A negative energy means that it's bound more strongly.", "pairings": [{"sites_apart_Å": 5.67, "energy_above_the_nearest_pair_eV": {"r2SCAN": -0.01}}]}}, "stable_charges_in_HSE06": [-1], "charge_transition_levels": [], "parts_alone": {"In_Ga": {"stable_charges_in_HSE06": [0], "charge_transition_levels": []}, "Zn_Ga": {"stable_charges_in_HSE06": [-1], "charge_transition_levels": []}}, "states": [{"method": "HSE06, with r²SCAN's change to the finer mesh in its energy", "charge": -1, "stable_for_fermi_levels_eV": [0.0, 1.35], "net_spin_μB": 0, "structure": "One In lies on a 4-fold site of Ga, with 4 As at 2.57 to 2.60 Å. One Zn lies on a 4-fold site of Ga, with 4 As at 2.43 to 2.44 Å. Those two atoms are 4.02 Å apart.", "energy_eV": {"HSE06": -1352.282}, "of_which_Kumagai_Oba_correction_eV": 0.073, "nearest_atoms": ["In 1.42 -1.42 -0.02", "Zn -1.42 1.42 0.02", "As -0.07 0.07 -1.49", "As -2.82 2.82 -1.40", "As -2.80 -0.02 1.42", "As 0.02 2.80 1.42", "As 2.94 -2.94 -1.48", "As 2.92 0.05 1.50", "As -0.05 -2.92 1.50"]}], "search": {"charges_tried": [-3, -2, -1, 0, 1], "r2SCAN_relaxations_in_the_small_cell": 188, "r2SCAN_relaxations_in_the_main_cell": 5, "HSE06_relaxations": 1}, "host_crystal": {"lattice": "relaxed in r²SCAN", "primitive_cell_Å": ["2.8335 -2.8335 0.0000", "-2.8335 0.0000 -2.8333", "2.8335 2.8335 0.0000"], "atoms_Å": ["Ga 0.0000 0.0000 0.0000", "As 1.4167 -1.4167 -1.4167"], "static_permittivity_in_r2SCAN_xx_yy_zz": [13.6, 13.6, 13.6], "supercells": {"small": {"atoms": 64, "nearest_image_Å": 11.3}, "main": {"atoms": 216, "nearest_image_Å": 17.0, "matrix": [[3, 6, 3], [3, 0, 3], [3, 0, -3]], "k_point": [0.23, -0.23, -0.25]}, "large": {"atoms": 440, "nearest_image_Å": 23.7}}}, "run_times": ["search of many r²SCAN relaxations, four at a time, in the small cell, 8 runs (64 atoms): 579 to 2,762 s each on 16 vCPUs (AMD EPYC).", "r²SCAN relaxation, in the main cell: 72 s on 32 vCPUs (AMD EPYC).", "r²SCAN relaxation, in the main cell, 6 runs: 7 to 11 s each on one H100.", "HSE06 band edges, in the primitive cell (2 atoms): 15 s on 32 vCPUs (AMD EPYC).", "r²SCAN band edges, in the primitive cell, 2 runs (2 atoms): 6 to 25 s each on 32 vCPUs (AMD EPYC).", "HSE06 relaxation, in the main cell, 2 runs: 16 to 19 s each on one H100.", "r²SCAN single point, in the main cell on 2×2×2 k-points: 273 s on 32 vCPUs (AMD EPYC).", "r²SCAN single point, in the main cell on 2×2×2 k-points, 3 runs: 11 to 12 s each on one H100.", "r²SCAN single point, in the main cell: 5 s on one H100.", "r²SCAN relaxation, in the large cell, 2 runs: 14 to 18 s each on one H100."]}